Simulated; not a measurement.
{"formula": "In2Bi", "space_group": "Immm", "property": "Bader charges", "method": {"name": "r²SCAN+rVV10, with Bader's analysis of the density", "program": "our DFT code", "known_error": "In our tests on over 100 crystals, our DFT code's and VASP's mean charges of an element differed by 0.01 e in the median, and by about 0.3 e at most, in perchlorates, where our DFT code's match a calculation with all the electrons."}, "notes": ["A Bader charge is not an oxidation state: in a salt it's usually smaller, and in an alloy it also counts how the atoms share the space.", "Our own script averages the atoms' charges, and gives any maximum of the density on a bond between two like atoms of a non-metal or metalloid to those atoms.", "Electrons between the atoms, as in an electride, count as an atom's unless the density has a maximum there.", "The values leave out spin–orbit coupling."], "structure": {"cell": {"a": 3.18, "b": 4.141, "c": 13.095}, "sites": [["In", "4i", 0, 0, 0.322], ["Bi", "2b", 0, 0.5, 0.5]], "relaxed_in": "r²SCAN+rVV10", "starting_structure": "a calculated one from the Alexandria database"}, "values": {"mean_charges_e": {"In": 0.11, "Bi": -0.22}, "mean_basin_volumes_Å3": {"In": 26.3, "Bi": 33.7}}, "ground_state": {"method": "r²SCAN+rVV10", "program": "our DFT code", "energy_above_hull_meV_per_atom": 44, "magnetic_order": "none"}, "notes_on_the_results": {"notes": ["The remaining notes are on the crystal's structure and ground state.", "The crystal's relaxation began in space group P2/c with 6 atoms in the primitive cell, and ended within 0.03 Å of the higher symmetry of space group Immm."]}, "run_times": {"this_property": ["Our DFT code, r²SCAN+rVV10 single point with Bader charges (3 atoms, 3,087 k-points): 16 s on 4 vCPUs (AMD EPYC)."]}}